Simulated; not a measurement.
{"formula": "C2H8Br3CuNO", "space_group": "P-1", "property": "surface energy and band edges", "of": {"face": "(0 0 1)", "termination": "Br, with H at 0.27 Å and Cu at 0.41 Å beneath it as cut"}, "method": {"name": "r²SCAN+rVV10 on a slab, with HSE06 for the band edges that are marked so", "program": "dft", "known_error": "Magnets with a gap are untested, and on ten faces of other crystals ionisation energies were on average 0.8 eV too low in r²SCAN and 0.4 eV off in HSE06, and up to 1.7 and 1.1 too low."}, "notes": ["The slab was started in the crystal's magnetic order, and no other was tried at the face.", "The band edges are the crystal's own, and leave out the face's states in the gap.", "Layers, chains or molecules can stay where the learned potential left them, with forces under the limit, so the outer atoms' moves are unsure.", "The moments are sizes, for each element's outermost atoms, however deep those lie. Each is within a sphere whose radius is about 0.4 of its atom's shortest bond, so a change in that bond at the face changes the value by that alone.", "The cut breaks 8.0 Cu–Br (2.47 to 2.80 Å) bonds per nm², for the two new faces together.", "The slab's atoms weren't shaken in DFT, so any distortion that orders the orbitals at the face may have been missed. In our tests with a U on six faces whose ions have a choice of orbitals, shaking lowered two surface energies, by 12 and 23%.", "The slab is bare and stoichiometric. A learned potential (PET-OMat) chose its cut and starting positions, from which r²SCAN+rVV10 relaxed it, with its middle held. A reconstruction may have been missed.", "The remaining notes are on the crystal's structure and ground state.", "r²SCAN binds monovalent Cu in halides too weakly against divalent Cu and the metal, by 0.3 to 0.5 eV for each Cu atom in our tests against measurement. So it makes the real CuCl, CuBr and CuI unstable, and halides with less Cu too stable.", "Without a U, the gap in r²SCAN+rVV10 of a compound with moments on an open d shell can be several times too narrow.", "r²SCAN+rVV10 can choose the wrong magnetic order, or give one to a crystal that really has none."], "values": {"surface_energy_J_per_m2": 0.27, "ionisation_energy_eV": 6.66, "electron_affinity_eV": 5.72, "ionisation_energy_hse06_eV": 7.3, "electron_affinity_hse06_eV": 5.06, "gap_at_face_eV": 0.79, "empty_surface_states_below_conduction_bottom_eV": 0.15, "tensile_surface_stress_averaged_over_directions_N_per_m": 0.1, "outer_atoms_move_out_from_slab_middle_A": {"Br": -0.24}, "moment_within_spheres_of_topmost_atoms_μB": {"Cu": 0.5}, "their_moment_within_spheres_in_the_crystal_μB": {"Cu": 0.5}}, "structure": {"cell": {"a": 6.387, "b": 8.044, "c": 8.728, "alpha": 67.7, "beta": 79.31, "gamma": 78.27}, "sites": [["N", "2i", 0.2257, 0.2517, 0.4934], ["H", "2i", 0.0557, 0.3572, 0.2072], ["H", "2i", 0.1072, 0.3211, 0.5538], ["H", "2i", 0.1337, 0.3703, 0.7833], ["H", "2i", 0.1648, 0.1483, 0.4828], ["H", "2i", 0.2086, 0.5367, 0.0912], ["H", "2i", 0.3487, 0.1929, 0.5674], ["H", "2i", 0.3808, 0.4761, 0.3472], ["H", "2i", 0.4383, 0.2926, 0.2724], ["Cu", "2i", 0.239, 0.9283, 0.1096], ["C", "2i", 0.1361, 0.4609, 0.216], ["C", "2i", 0.3117, 0.3739, 0.3271], ["O", "2i", 0.0144, 0.4202, 0.7158], ["Br", "2i", 0.1282, 0.9114, 0.8604], ["Br", "2i", 0.2789, 0.874, 0.3949], ["Br", "2i", 0.4185, 0.2493, 0.9419]], "relaxed_in": "r²SCAN+rVV10", "starting_structure": "a calculated one from the Materials Project", "slab": {"atoms": 192, "thickness_A": 24.1, "surface_cell": {"a": 9.2, "b": 11.24, "gamma": 76.6}}}, "ground_state": {"method": "r²SCAN+rVV10", "program": "dft", "energy_above_hull_meV_per_atom": 91, "magnetic_order": "antiferromagnetic"}, "run_times": {"this_property": ["The learned potential PET-OMat, first guess at the structure, which DFT may not use (64 atoms): 16 s on 4 vCPUs (Intel Xeon).", "The learned potential PET-OMat, screening and relaxations of candidate slabs, 6 runs: from 8 s (at most 96 atoms) to 34 min (at most 200 atoms, 12 faces) on 16 vCPUs (AMD EPYC), summing to 59 min.", "r²SCAN+rVV10 relaxation in a fixed cell, 7 runs (6 k-points, spin-polarised, cell with vacuum): from 2.9 min (128 atoms, 11 steps) to 8.1 min (192 atoms, 9 steps) on 16 vCPUs (Intel Xeon), summing to 44 min.", "r²SCAN+rVV10 single point, 13 runs (spin-polarised): from 46 s (64 atoms, 54 k-points) to 3.8 min (192 atoms, 12 k-points, cell with vacuum) on 16 vCPUs (Intel Xeon), summing to 24 min.", "r²SCAN+rVV10 single point with band energies, 5 runs (spin-polarised): from 23 s (64 atoms, 12 k-points, bands at 1 k-point) to 6.8 min (192 atoms, 9 k-points, bands at 14 k-points, cell with vacuum) on 16 vCPUs, summing to 15 min.", "HSE06 single point with band energies (64 atoms, 12 k-points, bands at 3 k-points, spin-polarised): 2.0 min on 32 vCPUs (Intel Xeon).", "HSE06 single point, 3 runs (128 atoms, 4 k-points, spin-polarised, cell with vacuum): 5.8 to 12 min each on 16 vCPUs (Intel Xeon), summing to 28 min.", "Together these used 46 vCPU-hours.", "These runs were for 4 cuts of its faces together."]}}